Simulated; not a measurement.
{"formula": "La2YZnS5", "space_group": "Cmc2_1", "property": "band gap", "method": {"name": "HSE06, without phonons or spin–orbit coupling", "program": "dft", "known_error": "In our tests HSE06 closed several narrow gaps, of up to 0.3 eV, and an optical one of 0.75 eV. A zero can also be false where the real crystal has a lower symmetry."}, "notes": ["The calculation keeps the crystal's symmetry, so it could miss a gap that needs orbitals or charges to order, or atoms to pair."], "values": {"band_gap_eV": 0.0}, "structure": {"cell": {"a": 3.935, "b": 16.959, "c": 12.153}, "sites": [["La", "4a", 0, 0.1163, 0], ["La", "4a", 0, 0.1299, 0.3587], ["Y", "4a", 0, 0.1938, 0.6661], ["Zn", "4a", 0, 0.4533, 0.251], ["S", "4a", 0, 0.0329, 0.6534], ["S", "4a", 0, 0.2955, 0.0109], ["S", "4a", 0, 0.3161, 0.3249], ["S", "4a", 0, 0.3525, 0.6775], ["S", "4a", 0, 0.4928, 0.9219]], "relaxed_in": "r²SCAN", "starting_structure": "a calculated one from the Alexandria database"}, "ground_state": {"method": "r²SCAN", "program": "dft", "energy_above_hull_meV_per_atom": 61, "band_gap_eV": 0.0, "magnetic_order": "none"}, "run_times": {"this_property": ["HSE06 single point with band energies (18 atoms, 81 k-points, bands at 9 k-points): 65 s on 32 vCPUs (AMD EPYC)."]}}